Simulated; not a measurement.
{"formula": "BaVF5", "space_group": "P2_12_12_1", "property": "band gap and magnetic moments under pressure", "method": {"name": "r²SCAN+U (U = 1 eV on V), from cells of slightly less and more volume with the shape and atoms relaxed, at 0 K", "program": "dft", "known_error": "In our tests of r²SCAN on nine mostly stiff crystals without moments, the gap's dE/d ln V was on average 1.0 eV from the measured one and its dE/dP 7 meV per GPa, though a soft crystal's error per GPa can be many times that, and those tests say nothing of a magnet's slopes."}, "notes": ["The remaining notes are on the crystal's structure and ground state.", "In our tests on five chlorides and bromides, the gap in r²SCAN with a U was up to 1.5 eV too narrow. We have tested no fluoride, whose gap may be several eV too narrow.", "r²SCAN+U can choose the wrong magnetic order, or give one to a crystal that really has none."], "caution": "Some of these results are doubtful; see the notes after them.", "values": {"gap_slope_with_pressure_meV_per_GPa": -14.0, "gap_slope_with_log_volume_eV": 0.52, "least_direct_gap_slope_with_log_volume_eV": 0.55, "log_moment_slope_with_log_volume": 0.05, "hydrostatic_bulk_modulus_GPa": 37.4}, "structure": {"cell": {"a": 5.07, "b": 5.622, "c": 14.093}, "sites": [["Ba", "4a", 0.2168, 0.1575, 0.1583], ["V", "4a", 0.198, 0.1459, 0.4141], ["F", "4a", -0.0076, 0.8701, 0.0046], ["F", "4a", 0.048, 0.8916, 0.4839], ["F", "4a", 0.0995, 0.6499, 0.1754], ["F", "4a", 0.1464, 0.0742, 0.8289], ["F", "4a", 0.1737, 0.5935, 0.8414]], "relaxed_in": "r²SCAN+U (U = 1 eV on V)", "starting_structure": "a guess, made by putting other elements into another crystal's structure, and relaxing or resizing it with learned potentials"}, "ground_state": {"method": "r²SCAN+U", "program": "dft", "energy_above_hull_meV_per_atom": 0, "band_gap_eV": 1.87, "magnetic_order": "antiferromagnetic"}, "notes_on_the_results": {"notes": ["With 2% less and more volume (steps of 0.02 in ln V), and the shape and atoms relaxed, in the same magnetic order, the pressure changes by +0.83 and −0.67 GPa, which is a bulk modulus of 37.4 GPa. Each 1% of volume changes a by 0.73%, b by 0.12% and c by 0.15%.", "The r²SCAN+U gap changes by −11 meV when squeezed and by +9 meV when stretched, so dE/d ln V is 0.52 eV and dE/dP is −14.0 meV per GPa.", "The least direct gap changes by −11 meV when squeezed and by +11 meV when stretched, so its dE/d ln V is 0.55 eV and its dE/dP is −14.8 meV per GPa.", "The integral of the spin density's size, which is 0.30 μB per atom, changes by −0.11% when squeezed and by +0.09% when stretched, so d ln m/d ln V is 0.05.", "A slope of under 1 eV in the volume is within the method's error, so even its sign is unsure."]}, "run_times": {"this_property": ["r²SCAN+U relaxation in a fixed cell, 6 runs (28 atoms, 100 k-points, spin-polarised): from 2.3 min (4 steps) to 4.0 min (6 steps) on 16 vCPUs (AMD EPYC), summing to 19 min.", "r²SCAN+U single point with band energies, 3 runs (28 atoms, 100 k-points, bands at 74 k-points, spin-polarised): 93 s to 1.8 min each on 16 vCPUs (AMD EPYC), summing to 5.0 min.", "Together these used 6.5 vCPU-hours."]}}